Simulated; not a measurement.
{"formula": "C6H18HgMnN4Sb2Se5", "space_group": "P-1", "property": "Bader charges", "method": {"name": "r²SCAN+rVV10, with Bader's analysis of the density", "program": "our DFT code", "known_error": "In our tests on over 100 crystals, our DFT code's and VASP's mean charges of an element differed by 0.01 e in the median, and by about 0.3 e at most, in perchlorates, where our DFT code's match a calculation with all the electrons."}, "notes": ["Sites are numbered by element in the order of the structure's list, and are given only where an element's atoms differ by 0.05 e or more.", "A Bader charge is not an oxidation state: in a salt it's usually smaller, and in an alloy it also counts how the atoms share the space.", "Our own script averages the atoms' charges, and gives any maximum of the density on a bond between two like atoms of a non-metal or metalloid to those atoms.", "The values leave out spin–orbit coupling.", "The remaining notes are on the crystal's structure and ground state.", "Without a U, the gap in r²SCAN+rVV10 of a compound with moments on an open d shell can be several times too narrow.", "r²SCAN+rVV10 can choose the wrong magnetic order, or give one to a crystal that really has none."], "values": {"mean_charges_e": {"N": -1.17, "H": 0.16, "Hg": 0.38, "Mn": 1.35, "Sb": 0.94, "C": 0.32, "Se": -0.73}, "charges_of_unlike_sites_e": {"N1": -1.19, "N2": -1.18, "N3": -1.12, "N4": -1.19, "H1": 0.02, "H2": 0.41, "H3": 0.42, "H4": 0.03, "H5": 0.41, "H6": 0.01, "H7": 0.04, "H8": 0.04, "H9": 0.03, "H10": 0.03, "H11": 0.4, "H12": 0.03, "H13": 0.03, "H14": 0.05, "H15": 0.03, "H16": 0.4, "H17": 0.02, "H18": 0.4, "Se1": -0.69, "Se2": -0.67, "Se3": -0.83, "Se4": -0.76, "Se5": -0.71}, "mean_basin_volumes_Å3": {"N": 12.2, "H": 5.5, "Hg": 25.4, "Mn": 12.9, "Sb": 27.2, "C": 7.6, "Se": 34.9}}, "structure": {"cell": {"a": 7.51, "b": 10.675, "c": 12.544, "alpha": 69.18, "beta": 78.74, "gamma": 87.26}, "sites": [["N", "2i", -0.0035, 0.285, 0.2723], ["N", "2i", 0.1364, 0.9587, 0.2467], ["N", "2i", 0.206, 0.2236, 0.083], ["N", "2i", 0.4734, 0.2268, 0.2136], ["H", "2i", -0.0136, 0.1194, 0.0709], ["H", "2i", -0.0008, 0.9383, 0.2695], ["H", "2i", 0.0485, 0.3723, 0.272], ["H", "2i", 0.0404, 0.3645, 0.9806], ["H", "2i", 0.1074, 0.7446, 0.6577], ["H", "2i", 0.1522, 0.7739, 0.8269], ["H", "2i", 0.1399, 0.9039, 0.0983], ["H", "2i", 0.1614, 0.6001, 0.8516], ["H", "2i", 0.1652, 0.4265, 0.0582], ["H", "2i", 0.1766, 0.1372, 0.9582], ["H", "2i", 0.196, 0.8752, 0.2941], ["H", "2i", 0.3431, 0.974, 0.1047], ["H", "2i", 0.3696, 0.6541, 0.9514], ["H", "2i", 0.4038, 0.3322, 0.9347], ["H", "2i", 0.4258, 0.4143, 0.0976], ["H", "2i", 0.4413, 0.8516, 0.7833], ["H", "2i", 0.4666, 0.1719, 0.0191], ["H", "2i", 0.5149, 0.2757, 0.2617], ["Hg", "2i", 0.1628, 0.3332, 0.7202], ["Mn", "2i", 0.2012, 0.1335, 0.286], ["Sb", "2i", 0.2954, 0.574, 0.3793], ["Sb", "2i", 0.4323, 0.1714, 0.5315], ["C", "2i", 0.0722, 0.6863, 0.8362], ["C", "2i", 0.0874, 0.3399, 0.0633], ["C", "2i", 0.1349, 0.1181, 0.0517], ["C", "2i", 0.1952, 0.9814, 0.1216], ["C", "2i", 0.3955, 0.262, 0.0244], ["C", "2i", 0.4889, 0.3214, 0.0929], ["Se", "2i", 0.1301, 0.3423, 0.4951], ["Se", "2i", 0.1661, 0.6195, 0.1917], ["Se", "2i", 0.2463, -0.003, 0.4953], ["Se", "2i", 0.3404, 0.096, 0.7549], ["Se", "2i", 0.4034, 0.5227, 0.6884]], "relaxed_in": "r²SCAN+rVV10", "starting_structure": "a measured one from the Crystallography Open Database"}, "ground_state": {"method": "r²SCAN+rVV10", "program": "our DFT code", "energy_above_hull_meV_per_atom": 70, "magnetic_order": "antiferromagnetic"}, "run_times": {"this_property": ["Our DFT code, r²SCAN+rVV10 single point with Bader charges (74 atoms, 45 k-points, spin-polarised): 6.1 min on 16 vCPUs (AMD EPYC)."]}}